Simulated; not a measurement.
{"formula": "In3GaO6", "space_group": "R-3", "property": "point defect", "of": {"defect": "Sn on In's site"}, "method": {"name": "HSE06 supercell at one k-point, with the atoms held where r²SCAN left them after a search in PBEsol, and corrected for its size", "program": "VASP 6.6.1, with our DFT code for the band gap and the permittivities, and pydefect 0.10.1 for the correction", "known_error": "Twenty donors' levels were 0.13 eV from measured ones on average, but the eight deeper than 0.1 eV were 0.3 off and the worst 1.2."}, "notes": ["Charges from +1 to −1 were calculated, in a supercell of 80 atoms whose images lie 10.6 Å apart. There, at one mean-value k-point, away from Γ, VASP relaxed eight defect structures with PBEsol, and then, with r²SCAN, the best at each charge that the defect held. A relaxation stops, often at its first step in the second functional, once it is predicted to gain under 4 meV more in the first or 8 meV in the second, and that gain is counted. One that runs out of steps may have up to 50 meV left. The size correction (after Kumagai and Oba) uses a static permittivity of 10.4 to 11.8 by axis.", "Only the nearest neighbours are listed, so longer bonds may be left out.", "The remaining notes are on the crystal's structure and ground state.", "The gap of an oxide of Zn, Cd, In or tetravalent Sn in r²SCAN is often half the real one."], "caution": "Some of these results are doubtful; see the notes after them.", "values": {"host_band_gap_eV": 3.0, "stable_charges": [1, 0], "transition_levels": [{"charges": "+1/0", "above_valence_band_eV": 2.97, "below_conduction_band_eV": 0.02, "kind": "shallow donor"}]}, "structure": {"cell": {"a": 8.94, "c": 10.578}, "sites": [["In", "18f", 0.0426, 0.2667, 0.2067], ["Ga", "3a", 0, 0, 0], ["Ga", "3b", 0, 0, 0.5], ["O", "18f", 0.0241, 0.2036, 0.4026], ["O", "18f", 0.0268, 0.185, 0.883]], "relaxed_in": "r²SCAN", "starting_structure": "a calculated one from the Alexandria database"}, "ground_state": {"method": "r²SCAN", "program": "our DFT code", "energy_above_hull_meV_per_atom": 20, "magnetic_order": "none"}, "notes_on_the_results": {"notes": ["VASP then ran HSE06 on two of the defect's structures and on the perfect cell, with the atoms held. Those are the states that were stable in r²SCAN or might become so, and the hybrid hasn't tested any other charge. The valence-band top is the perfect cell's highest level, moved by r²SCAN's step from its k-point to the true top, and the gap of 3.0 eV is HSE06's by our DFT code.", "As the Fermi level rises through the gap, the defect's charge goes from +1 to 0. (+1/0) is shallow: no deeper state of its electron was found, and a hydrogen-like model with a calculated band mass of 0.22 free-electron masses binds it by roughly 0.023 eV. No negative state was found to be stable in the gap.", "Counting from the valence-band top, the study from r²SCAN's energies, in the same gap, has (+1/0) shallow, about 0.023 eV from the conduction-band bottom by a hydrogen-like model.", "At a charge of +1, it has 6 O at 2.05 to 2.14 Å, where In had 6 O at 2.13 to 2.25 Å.", "In HSE06 some of the charge is in a band at a charge of 0, so that state is left out.", "At a charge of −1 the extra electrons spread widely from each of the search's usual starting structures that settled in PBEsol, whose conduction band lies too low. So four distorted starting structures were relaxed again at a k-point where that band lies 1.37 eV higher. None gave a settled structure with those electrons localised in the gap. A DX centre isn't ruled out.", "These further numbers aren't settled. A state at a charge of 0 isn't counted, since some of the charge is in a band. If it is counted, then by HSE06's own states, at +1 and 0, (+1/0) lies 0.54 eV inside the conduction band. The energy of so spread an electron depends on the cell. At its one k-point, the perfect crystal's lowest empty level lies 0.91 eV above the conduction-band bottom, and the electron gains up to 0.13 eV by exchange with itself.", "A shallow level's depth isn't the hybrid's own, since the model takes its mass and permittivity from the study in r²SCAN. HSE06 often makes so wide a gap too narrow, by a few tenths of an eV or, in the widest, by over 2 eV, so levels may lie further from one edge or both than is given, and one just inside the true gap may be missed."]}, "run_times": {"this_property": ["Our DFT code, r²SCAN single point (20 atoms, 54 k-points): 14 s on 4 vCPUs (Intel Xeon).", "Our DFT code, HSE06 single point with band energies (20 atoms, 54 k-points, bands at 2 k-points): 84 s on 16 vCPUs (AMD EPYC).", "Our DFT code, r²SCAN single point with band energies (20 atoms, 81 k-points, bands at 4 k-points): 14 s on 4 vCPUs (AMD EPYC).", "Our DFT code, r²SCAN DFPT Γ-point phonons, permittivity and Born charges with their ground state (20 atoms, 54 k-points, further k-points of its own for the field's response): 79 s on 16 vCPUs (AMD EPYC).", "pydefect, finite-size charge corrections, 9 runs: 2 to 3 s each on 4 vCPUs, summing to 20 s.", "Its runs, timed or not, include those on the perfect crystal, and the semilocal search for the defect's structures."]}}